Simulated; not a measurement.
{"formula": "Zr8CoNi2", "space_group": "I4/mmm", "property": "plasma frequency and Fermi velocity", "method": {"name": "r²SCAN", "program": "The DFT code and BoltzTraP2 26.3.1", "known_error": "In our tests on 28 metals, its plasma frequencies missed the measured ones by 13% in the median and were mostly too high, most of all in the magnets Fe and FeSn, at 1.7 and 2.6 times the measured."}, "notes": ["BoltzTraP2 interpolated the bands from 8294 irreducible k-points. The sums over the Fermi surface are at 300 K, without spin–orbit coupling. The plasma frequency is Drude's, unscreened. All electrons are taken to have one mean free path λ, which isn't calculated. Correlations that make electrons heavier are left out.", "These are the figures of the magnetic order that is given, and can change much with that order.", "The remaining notes are on the crystal's structure and ground state.", "r²SCAN puts the magnetic metals Cr, Fe and Co too low in energy beside many of their compounds, so one that has been made can seem unstable, most of all where that element is among its competing phases.", "r²SCAN can give a metal moments that are too large, or that the real one lacks, and can choose the wrong order."], "structure": {"cell": {"a": 4.534, "c": 21.24}, "sites": [["Zr", "4e", 0, 0, 0.1722], ["Zr", "4e", 0, 0, 0.3244], ["Zr", "8g", 0, 0.5, 0.0728], ["Co", "2a", 0, 0, 0], ["Ni", "4d", 0, 0.5, 0.25]], "relaxed_in": "r²SCAN", "starting_structure": "a calculated one from the Alexandria database"}, "values": {"plasma_frequency_eV": 2.81, "rms_fermi_velocity_1e5_m_per_s": 2.65, "resistivity_times_mean_free_path_1e-16_ohm_m2": 18.5, "lowest_plasma_frequency_eV": 2.79, "highest_plasma_frequency_eV": 2.86, "resistivity_times_mean_free_path_along_best_axis_1e-16_ohm_m2": 18.2, "resistivity_times_mean_free_path_along_worst_axis_1e-16_ohm_m2": 18.9}, "ground_state": {"method": "r²SCAN", "program": "dft", "energy_above_hull_meV_per_atom": 114, "magnetic_order": "antiferromagnetic"}, "notes_on_the_results": {"notes": ["The plasma frequency is 2.79 eV in the ab plane and 2.86 along c, with a root mean square of 2.81. On their own k-mesh, these sums have 0.85 states per eV and atom at the Fermi level.", "The resistivity times λ is 18.2 × 10⁻¹⁶ Ω m² in the ab plane and 18.9 along c, with a harmonic mean of 18.5."]}, "run_times": {"this_property": ["r²SCAN single point with band energies, 48 runs (22 atoms, 288 k-points, spin-polarised): from 2.0 min (bands at 58 k-points) to 4.5 min (bands at 320 k-points) on 16 vCPUs, summing to 2.5 h.", "BoltzTraP2, band interpolation and Boltzmann transport, 5 runs (22 atoms, 28 bands): from 4 s (58 irreducible k-points) to 51 s (3,033 irreducible k-points) on 4 vCPUs, summing to 75 s.", "BoltzTraP2, band interpolation and Boltzmann transport (22 atoms, 28 bands, 8,294 irreducible k-points): 2.6 min on 32 vCPUs (AMD EPYC).", "Together these used 41 vCPU-hours."]}}